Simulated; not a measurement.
{"material": "amorphous Si₈₄B₁₆ oxynitride with 52% N", "nominal_atomic_percent": {"B": 6.34, "N": 31.4, "O": 28.98, "Si": 33.28}, "how_its_cells_were_made": "The learned potential PET-MAD-S 1.6 cooled 6 melts of about 97 atoms (starting temperature 3900 to 4400 K) at 110 to 120 K/ps, with its pressure corrected to DFT's, to 45% of their starting temperature, and then to 300 K in a few ps. VASP, in r²SCAN+rVV10 without spin, then relaxed each glass's atoms and volume at 0 K. Springs kept the hot anions from pairing. So fast a quench leaves more disorder than a real glass has, and the composition may really crystallise or unmix.", "cell": "Number 3 of 6. One cell's values scatter about the glass's.", "atoms_in_the_cell": {"B": 7, "N": 31, "O": 28, "Si": 32}, "structure": {"method": "A learned potential's quench, last relaxed in r²SCAN+rVV10 by our DFT code.", "cubic_cell_side_angstrom": 10.3, "positions_angstrom": {"B": [[9.21, 2.76, 10.06], [0.86, 2.68, 1.43], [7.41, 0.57, 4.73], [0.36, 3.92, 9.38], [7.88, 8.63, 8.83], [2.41, 8.39, 5.35], [6.46, 8.33, 0.69]], "N": [[10.17, 1.06, 7.79], [2.6, 7.7, 9.41], [2.64, 4.92, 4.41], [3.15, 8.44, 6.63], [6.82, 3.6, 2.17], [4.04, 0.49, 2.5], [2.59, 1.25, 6.79], [0.71, 7.18, 7.86], [1.77, 3.64, 2.02], [1.35, 3.45, 8.23], [0.54, 1.38, 2.07], [6.12, 7.64, 6.34], [5.33, 5.17, 5.37], [0.28, 2.99, 0.21], [1.52, 5.3, 9.85], [3.04, 5.71, 7.22], [8.81, 6.51, 5.82], [1.78, 2.26, 4.24], [4.33, 3.14, 3.2], [3.73, 5.3, 1.46], [8.75, 5.65, 2.65], [9.17, 3.97, 9.13], [7.66, 4.09, 4.87], [7.05, 5.1, 7.47], [8.4, 1.65, 10.19], [5.88, 5.84, 2.36], [8.34, 9.82, 8.28], [6.55, 1.54, 4.0], [2.6, 9.51, 4.46], [1.18, 6.31, 2.4], [1.32, 7.31, 5.2]], "O": [[6.48, 3.37, 9.27], [9.19, 8.17, 2.64], [7.42, 5.49, 0.13], [4.74, 2.21, 0.52], [3.84, 7.97, 2.45], [8.07, 7.39, 8.28], [0.09, 4.97, 4.54], [5.56, 2.78, 6.45], [4.39, 9.83, 0.11], [0.4, 0.56, 4.95], [9.09, 2.36, 3.61], [4.6, 1.58, 8.37], [5.25, 10.25, 6.56], [2.37, 1.01, 0.24], [5.23, 7.53, 0.39], [6.94, 7.26, 4.0], [4.07, 7.05, 4.76], [0.1, 9.98, 10.15], [7.33, 8.67, 10.09], [3.97, 4.03, 9.09], [4.05, 1.33, 5.01], [1.82, 9.31, 1.79], [5.01, 8.4, 8.45], [10.07, 7.15, 0.35], [6.6, 8.65, 1.98], [8.06, 0.85, 5.9], [7.71, 9.7, 4.13], [9.72, 8.95, 6.22]], "Si": [[5.01, 2.8, 9.32], [8.81, 5.33, 4.51], [3.68, 5.57, 5.57], [7.68, 8.45, 3.18], [2.19, 0.84, 5.12], [1.1, 0.24, 0.98], [9.15, 0.02, 6.83], [0.95, 6.96, 9.55], [9.24, 0.57, 9.32], [2.45, 7.29, 7.66], [3.88, 0.88, 0.83], [0.24, 1.64, 3.72], [2.59, 4.59, 8.5], [2.03, 5.16, 1.31], [4.59, 6.72, 1.77], [4.87, 1.56, 3.61], [5.69, 6.81, 4.92], [1.32, 5.95, 4.12], [10.22, 7.43, 6.3], [4.89, 8.73, 6.89], [7.6, 4.53, 9.04], [7.47, 6.7, 6.97], [4.48, 1.44, 6.71], [4.09, 8.43, 9.73], [7.54, 2.89, 3.58], [1.3, 1.89, 7.63], [7.38, 5.18, 1.74], [9.88, 6.83, 1.97], [3.07, 9.37, 2.85], [5.13, 4.27, 2.25], [2.65, 3.46, 3.49], [6.42, 4.12, 6.14]]}}, "density": {"method": "The volume that VASP's r²SCAN+rVV10 gave after the learned potential's quench.", "known_error": "It was 4% from the measured density (root mean square) in 45 oxide glasses and dense films.", "g_per_cm3": 2.82}, "thermal_conductivity": {"method": "Calculated by the harmonic theory of Allen and Feldman, in r²SCAN+rVV10 without spin, by our plane-wave PAW DFT code. That relaxed the cell's atoms again at its volume, to 0.003 eV/Å, and found its force constants by perturbation theory, at 500 eV and Γ. They were interpolated to 4×4×4 wavevectors, with the long-ranged forces of the Born charges. A mode's diffusivity sums its couplings to the others by the heat flux, and we gave that sum's delta function a Gaussian's standard deviation of 1.8 meV, which is four spacings of the lower half of the modes. The modes have Bose–Einstein statistics, and the structure is frozen at every temperature. Anharmonicity, the long free paths of sound waves, any electrons' heat and a film's interfaces are left out.", "known_error": "It usually reads low, and it failed its check on films. For about 55 bulk oxide glasses at room temperature, it gave a median 0.8 of the measured value, and 0.65 to 1.1 for eight in ten. About a quarter of those were measured as diffusivities, which we multiplied by our own heat capacities. For 19 oxide and nitride films the median was 0.8 too, but that range was 0.5 to 1.6, and it predicted the changes between one laboratory's films no better than assuming none. In–Zn and In–Ga–Zn oxides read 0.45 to 0.75, and no oxide of Hf or Zr could be checked. Other temperatures are nearly unchecked, and the cold values can be much lower still, as Si₃N₄'s was at 100 K.", "at_300_k_w_per_m_k": 1.18, "along_x_y_and_z_at_300_k_w_per_m_k": [1.22, 1.09, 1.22], "by_temperature_w_per_m_k": {"100 K": 0.448, "150 K": 0.707, "200 K": 0.908, "250 K": 1.06, "300 K": 1.18, "400 K": 1.34, "500 K": 1.44, "600 K": 1.51}}, "dielectric_response": {"method": "Perturbation theory in r²SCAN+rVV10 by our DFT code, on a shifted 2×2×2 mesh, with the ions' part from the harmonic modes at Γ. One soft mode can dominate that part in a cell.", "known_error": "These weren't themselves checked against measurements. In 356 oxide cells both constants were a median 2% above those of a method in VASP, whose static constant erred by about 25% against measured oxides. That one was 1.6 to 1.8 times too high for five of nine films with much La or Zr, and only 0.4 to 0.6 of the four highest measured constants, those of Nb₂O₅, SrTa₂O₆, LaLuO₃ and a bismuth borate.", "electronic_dielectric_constant": 3.31, "static_dielectric_constant": 6.92, "mean_born_charges_e": {"B": 2.31, "N": -2.22, "O": -1.91, "Si": 3.31}}, "run_times": ["r²SCAN+rVV10 relaxation, perturbation theory with a field and Allen–Feldman sums in our DFT code (98 atoms): 363 s on 16 vCPUs (AMD EPYC)."]}